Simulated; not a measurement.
{"series": "Ions by the loss of OMe from ZrCl₄₋ₙ(OMe)ₙ, in the gas", "what_changes": "the number of Cl ligands that OMe replaces, n", "about": "These values are gathered from the members' own records, and the series may have further members that aren't given here. A pair of members is compared in the methods that have both. The methods disagree on it if two put it in opposite orders, each by more than any stated margin, and it's otherwise too close to tell if one is within that margin. Signs are counted likewise. A percentage is null where the mean size is within the margin. Agreement between methods doesn't show that they're right.", "quantities": [{"quantity": "the threshold at 0 K of dissociative attachment, with the electron on what is lost, in eV", "methods_and_checks": ["A threshold is the least energy that an electron has to bring for the parts at rest, with no barrier or resonance calculated, and a negative one means that the step gives out energy. Single points in PySCF, in a triple-zeta basis with diffuse functions (quadruple zeta for CCSD(T)), on ωB97X-D3(BJ) structures, with a shared spin–orbit shift and, unless the value is vertical, zero-point energy. A member may never have been made. Each ion has the lowest form that any start reached. Other isomers weren't searched for, and may lie lower. Thresholds of attachment aren't checked against measurements."], "members": [{"member": "e⁻ + ZrCl3(OMe) → ZrCl3 + OCH3⁻", "ωB97M-V": 3.48, "PBE0-D3(BJ)": 3.45, "r²SCAN-D4": 3.44, "B2GP-PLYP-D3(BJ)": 3.61, "CCSD(T)": 3.58}, {"member": "e⁻ + ZrCl2(OMe)2 → ZrCl2(OMe) + OCH3⁻", "ωB97M-V": 3.42, "PBE0-D3(BJ)": 3.38, "r²SCAN-D4": 3.35, "B2GP-PLYP-D3(BJ)": 3.53, "CCSD(T)": 3.5}, {"member": "e⁻ + ZrCl(OMe)3 → ZrCl(OMe)2 + OCH3⁻", "ωB97M-V": 3.38, "PBE0-D3(BJ)": 3.32, "r²SCAN-D4": 3.28, "B2GP-PLYP-D3(BJ)": 3.47}, {"member": "e⁻ + Zr(OMe)4 → Zr(OMe)3 + OCH3⁻", "ωB97M-V": 3.35, "PBE0-D3(BJ)": 3.27, "r²SCAN-D4": 3.21, "B2GP-PLYP-D3(BJ)": 3.42, "CCSD(T)": 3.39}], "agreement": {"margin": 0.05, "all methods": {"on_each_member's_sign": {"agree": 4, "disagree": 0}, "on_each_pair's_order": {"agree": 4, "disagree": 0, "too_close_to_tell": 2}}, "PBE0-D3(BJ) against ωB97M-V": {"on_each_member's_sign": {"agree": 4, "disagree": 0}, "on_each_pair's_order": {"agree": 4, "disagree": 0, "too_close_to_tell": 2}, "mean_difference": -0.0525, "mean_absolute_difference_as_percent_of_the_mean_size": 1.5, "mean_absolute_difference_in_changes_between_members_as_percent_of_their_mean_size": 39.5}, "r²SCAN-D4 against ωB97M-V": {"on_each_member's_sign": {"agree": 4, "disagree": 0}, "on_each_pair's_order": {"agree": 4, "disagree": 0, "too_close_to_tell": 2}, "mean_difference": -0.0875, "mean_absolute_difference_as_percent_of_the_mean_size": 2.6, "mean_absolute_difference_in_changes_between_members_as_percent_of_their_mean_size": 76.7}, "B2GP-PLYP-D3(BJ) against ωB97M-V": {"on_each_member's_sign": {"agree": 4, "disagree": 0}, "on_each_pair's_order": {"agree": 4, "disagree": 0, "too_close_to_tell": 2}, "mean_difference": 0.1, "mean_absolute_difference_as_percent_of_the_mean_size": 2.9, "mean_absolute_difference_in_changes_between_members_as_percent_of_their_mean_size": 46.5}, "CCSD(T) against ωB97M-V": {"on_each_member's_sign": {"agree": 3, "disagree": 0}, "on_each_pair's_order": {"agree": 3, "disagree": 0}, "mean_difference": 0.0733, "mean_absolute_difference_as_percent_of_the_mean_size": 2.1, "mean_absolute_difference_in_changes_between_members_as_percent_of_their_mean_size": 46.2}}}, {"quantity": "the threshold at 0 K of dissociative ionisation, in eV", "methods_and_checks": ["A threshold is the least energy that an electron has to bring for the parts at rest, with no barrier or resonance calculated, and a negative one means that the step gives out energy. Single points in PySCF, in a triple-zeta basis with diffuse functions (quadruple zeta for CCSD(T)), on ωB97X-D3(BJ) structures, with a shared spin–orbit shift and, unless the value is vertical, zero-point energy. A member may never have been made. Each ion has the lowest form that any start reached. Other isomers weren't searched for, and may lie lower. The check that follows covers only the members that are marked as within it. On 16 measured thresholds of dissociative ionisation (of halomethanes, three hydrides and three carbonyls), ωB97M-V is off by a mean of 0.25 eV (2.1%), which passes the limit of 3% that was set beforehand, as do its trends."], "members": [{"member": "e⁻ + ZrCl3(OMe) → ZrCl3⁺ + OCH3 + 2 e⁻", "ωB97M-V": 12.83, "PBE0-D3(BJ)": 12.63, "r²SCAN-D4": 12.6, "B2GP-PLYP-D3(BJ)": 12.94, "CCSD(T)": 13.0}, {"member": "e⁻ + ZrCl2(OMe)2 → ZrCl2(OMe)⁺ + OCH3 + 2 e⁻", "ωB97M-V": 12.04, "PBE0-D3(BJ)": 11.86, "r²SCAN-D4": 11.82, "B2GP-PLYP-D3(BJ)": 12.13, "CCSD(T)": 12.21}, {"member": "e⁻ + ZrCl(OMe)3 → ZrCl(OMe)2⁺ + OCH3 + 2 e⁻", "ωB97M-V": 11.33, "PBE0-D3(BJ)": 11.15, "r²SCAN-D4": 11.1, "B2GP-PLYP-D3(BJ)": 11.39}, {"member": "e⁻ + Zr(OMe)4 → Zr(OMe)3⁺ + OCH3 + 2 e⁻", "ωB97M-V": 10.69, "PBE0-D3(BJ)": 10.52, "r²SCAN-D4": 10.47, "B2GP-PLYP-D3(BJ)": 10.73, "CCSD(T)": 10.82}], "agreement": {"margin": 0.05, "all methods": {"on_each_member's_sign": {"agree": 4, "disagree": 0}, "on_each_pair's_order": {"agree": 6, "disagree": 0}}, "PBE0-D3(BJ) against ωB97M-V": {"on_each_member's_sign": {"agree": 4, "disagree": 0}, "on_each_pair's_order": {"agree": 6, "disagree": 0}, "mean_difference": -0.182, "mean_absolute_difference_as_percent_of_the_mean_size": 1.6, "mean_absolute_difference_in_changes_between_members_as_percent_of_their_mean_size": 1.3}, "r²SCAN-D4 against ωB97M-V": {"on_each_member's_sign": {"agree": 4, "disagree": 0}, "on_each_pair's_order": {"agree": 6, "disagree": 0}, "mean_difference": -0.225, "mean_absolute_difference_as_percent_of_the_mean_size": 1.9, "mean_absolute_difference_in_changes_between_members_as_percent_of_their_mean_size": 0.6}, "B2GP-PLYP-D3(BJ) against ωB97M-V": {"on_each_member's_sign": {"agree": 4, "disagree": 0}, "on_each_pair's_order": {"agree": 6, "disagree": 0}, "mean_difference": 0.075, "mean_absolute_difference_as_percent_of_the_mean_size": 0.6, "mean_absolute_difference_in_changes_between_members_as_percent_of_their_mean_size": 3.4}, "CCSD(T) against ωB97M-V": {"on_each_member's_sign": {"agree": 3, "disagree": 0}, "on_each_pair's_order": {"agree": 3, "disagree": 0}, "mean_difference": 0.157, "mean_absolute_difference_as_percent_of_the_mean_size": 1.3, "mean_absolute_difference_in_changes_between_members_as_percent_of_their_mean_size": 1.9}}}, {"quantity": "the threshold at 0 K of dissociative attachment, with the electron on what remains, in eV", "methods_and_checks": ["A threshold is the least energy that an electron has to bring for the parts at rest, with no barrier or resonance calculated, and a negative one means that the step gives out energy. Single points in PySCF, in a triple-zeta basis with diffuse functions (quadruple zeta for CCSD(T)), on ωB97X-D3(BJ) structures, with a shared spin–orbit shift and, unless the value is vertical, zero-point energy. A member may never have been made. Each ion has the lowest form that any start reached. Other isomers weren't searched for, and may lie lower. Thresholds of attachment aren't checked against measurements."], "members": [{"member": "e⁻ + ZrCl3(OMe) → ZrCl3⁻ + OCH3", "note": "The methods disagree on the spin of ZrCl3⁻: the triplet is lower in PBE0-D3(BJ), by up to 0.02 eV. The relaxed ZrCl3⁻ is taken as the singlet in every method. In the reference determinant of B2GP-PLYP-D3(BJ), ZrCl3⁻ is a mixture of spins (⟨S²⟩ is 0.62, against 0.00 for a pure singlet), which makes B2GP-PLYP-D3(BJ) less sure.", "ωB97M-V": 3.52, "PBE0-D3(BJ)": 3.53, "r²SCAN-D4": 3.54, "B2GP-PLYP-D3(BJ)": 3.81, "CCSD(T)": 3.67}, {"member": "e⁻ + ZrCl2(OMe)2 → ZrCl2(OMe)⁻ + OCH3", "ωB97M-V": 3.93, "PBE0-D3(BJ)": 3.96, "r²SCAN-D4": 3.95, "B2GP-PLYP-D3(BJ)": 4.12, "CCSD(T)": 4.02}, {"member": "e⁻ + ZrCl(OMe)3 → ZrCl(OMe)2⁻ + OCH3", "ωB97M-V": 4.28, "PBE0-D3(BJ)": 4.23, "r²SCAN-D4": 4.25, "B2GP-PLYP-D3(BJ)": 4.39}, {"member": "e⁻ + Zr(OMe)4 → Zr(OMe)3⁻ + OCH3", "ωB97M-V": 4.56, "PBE0-D3(BJ)": 4.44, "r²SCAN-D4": 4.43, "B2GP-PLYP-D3(BJ)": 4.61, "CCSD(T)": 4.53}], "agreement": {"margin": 0.05, "all methods": {"on_each_member's_sign": {"agree": 4, "disagree": 0}, "on_each_pair's_order": {"agree": 6, "disagree": 0}}, "PBE0-D3(BJ) against ωB97M-V": {"on_each_member's_sign": {"agree": 4, "disagree": 0}, "on_each_pair's_order": {"agree": 6, "disagree": 0}, "mean_difference": -0.0325, "mean_absolute_difference_as_percent_of_the_mean_size": 1.3, "mean_absolute_difference_in_changes_between_members_as_percent_of_their_mean_size": 14.7}, "r²SCAN-D4 against ωB97M-V": {"on_each_member's_sign": {"agree": 4, "disagree": 0}, "on_each_pair's_order": {"agree": 6, "disagree": 0}, "mean_difference": -0.03, "mean_absolute_difference_as_percent_of_the_mean_size": 1.2, "mean_absolute_difference_in_changes_between_members_as_percent_of_their_mean_size": 14.4}, "B2GP-PLYP-D3(BJ) against ωB97M-V": {"on_each_member's_sign": {"agree": 4, "disagree": 0}, "on_each_pair's_order": {"agree": 6, "disagree": 0}, "mean_difference": 0.16, "mean_absolute_difference_as_percent_of_the_mean_size": 3.9, "mean_absolute_difference_in_changes_between_members_as_percent_of_their_mean_size": 23.1}, "CCSD(T) against ωB97M-V": {"on_each_member's_sign": {"agree": 3, "disagree": 0}, "on_each_pair's_order": {"agree": 3, "disagree": 0}, "mean_difference": 0.07, "mean_absolute_difference_as_percent_of_the_mean_size": 2.2, "mean_absolute_difference_in_changes_between_members_as_percent_of_their_mean_size": 17.3}}}]}